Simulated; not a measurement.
{"formula": "ScHfCoCu", "space_group": "F-43m", "property": "optical response and colour of a metal", "method": {"name": "r²SCAN", "program": "dft", "known_error": "In our tests on 21 metals, its reflectance near 633 nm missed the measured one by 4 percentage points in the median, but by 19 to 28 in copper, TiN and AuAl₂, and in an earlier test by 38 in VN."}, "notes": ["The spectrum is that of independent particles, without local fields or spin–orbit coupling. The free electrons' damping isn't calculated, but taken as 0.1 eV. The transitions between bands are smeared by 0.1 eV, and their lifetimes, which would smooth peaks and dips, are left out.", "A reflectance is a flat surface's at normal incidence, and the colour is that of its mirror reflection in daylight. They and ε are means over polarisations. The film is free-standing and has that mean ε, and the sunlight is AM1.5G. The sphere is far smaller than the wavelength, and a value for a range is a mean over photon energy. The dip is the lowest clear local minimum from 390 to 750 nm, and its place is only rough.", "r²SCAN puts the filled d bands of Cu too high, so any transitions from them begin too low, in a true metal by some tenths of an eV. These are the figures of the magnetic order that is given, and can change much with that order. The plasma energy and colour can be far off if the moments are false.", "The lowest plasmon is taken as the first energy at which ε₁ rises through zero with an ε₂ under 2, or under 5 if that zero is sharp. The strongest peak of energy loss can lie far higher. Over 8 eV ε₁ often grazes zero, so the plasmon can be many eV wide, and another zero could have counted. Its energy hasn't been tested against measurement.", "The remaining notes are on the crystal's structure and ground state.", "r²SCAN puts the magnetic metals Cr, Fe and Co too low in energy beside many of their compounds, so one that has been made can seem unstable, most of all where that element is among its competing phases.", "r²SCAN can give a metal moments that are too large, or that the real one lacks, and can choose the wrong order."], "values": {"unscreened_plasma_energy_of_free_electrons_eV": 4.66, "lowest_plasmon_eV": 14.44, "interband_onset_eV": null, "reflectance_percent": {"450 nm": 39, "550 nm": 48, "633 nm": 54, "650 nm": 53}, "permittivity_at_633_nm": {"ε1": -0.96, "ε2": 19}, "dip_in_reflectance": {"wavelength_nm": 410, "reflectance_percent": 36}, "interband_ε2": {"0.5 eV": 49, "0.75 eV": 37, "1 eV": 22, "1.25 eV": 14, "1.5 eV": 11, "2 eV": 18, "3 eV": 9.4, "5 eV": 10}, "plasmonic_quality_−ε1/ε2_at_633_nm": 0.05, "colour_CIELAB": {"L*": 75, "a*": 3, "b*": 12, "C*": 12}, "sunlight_absorbed_by_an_opaque_piece_percent": 45, "daylight_through_a_10_nm_film_percent": 33, "absorption_of_a_small_sphere_in_water_um2_per_um3": {"400 to 700 nm": 19, "700 to 1350 nm": 8.1}, "mean_interband_ε2_from_800_to_2500_nm": 25}, "structure": {"cell": {"a": 6.378}, "sites": [["Sc", "4a", 0, 0, 0], ["Hf", "4b", 0.5, 0.5, 0.5], ["Co", "4c", 0.25, 0.25, 0.25], ["Cu", "4d", 0.75, 0.75, 0.75]], "relaxed_in": "r²SCAN", "starting_structure": "a calculated one from the Alexandria database"}, "ground_state": {"method": "r²SCAN", "program": "dft", "energy_above_hull_meV_per_atom": 90, "magnetic_order": "ferromagnetic"}, "notes_on_the_results": {"notes": ["The mean ε₁ first rises through zero at 1.52 eV, but with an ε₂ of 11 that is too damped to count as a plasmon. The lowest zero that is sharp, or has little loss, is the plasmon at 14.44 eV.", "Up to 8 eV, the mean ε₂ of the transitions between bands has local peaks of 19 at 1.9 eV and 13 at 4.2 eV. It is already over 1 at 0.3 eV, the lowest energy that is looked at, so no onset is given. A clear window, in which it stays under 1 just above the plasmon, is looked for only where the plasmon lies under 5 eV.", "Between 0.5 and 5 eV, a small sphere of it in water absorbs with its most prominent peak at 1.46 eV, where its cross-section for each volume is 14 μm² per μm³ and ε is −2.4 + 11i. By 5 eV that cross-section has risen further, to 53. The sphere's plasmon needs ε₁ near −3.5 and a small ε₂."]}, "run_times": {"this_property": ["r²SCAN single point with independent-particle optics (4 atoms, 15×15×15 k-mesh, 74 bands, k·p interpolation between the k-points, spin-polarised): 1.9 min on 4 vCPUs (AMD EPYC)."]}}